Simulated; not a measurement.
{"formula": "Al2AsP", "space_group": "P-4m2", "property": "point defect", "of": {"defect": "O on P's site"}, "method": {"name": "HSE06 supercell at one k-point, with the atoms held where r²SCAN left them after a search in PBEsol, and corrected for its size", "program": "VASP 6.6.1, with our DFT code for the band gap and the permittivities, and pydefect 0.10.1 for the correction"}, "notes": ["Charges from +1 to −1 were calculated, in a supercell of 48 atoms whose images lie 10.4 Å apart. There, at one mean-value k-point, away from Γ, VASP relaxed twelve defect structures with PBEsol, and then, with r²SCAN, the best at each charge that the defect held. A relaxation stops, often at its first step in the second functional, once it is predicted to gain under 4 meV more in the first or 8 meV in the second, and that gain is counted. One that runs out of steps may have up to 50 meV left. The size correction (after Kumagai and Oba) uses a static permittivity of 9.8 to 9.9 by axis.", "Only the nearest neighbours are listed, so longer bonds may be left out.", "The remaining notes are on the crystal's structure and ground state.", "The gap in r²SCAN is typically 20 to 30% too narrow, by our tests."], "caution": "Some of these results are doubtful; see the notes after them.", "values": {"host_band_gap_eV": 1.92, "stable_charges": null, "transition_levels": [{"charges": "+1/0", "above_valence_band_eV": null, "below_conduction_band_eV": null}, {"charges": "0/-1", "above_valence_band_eV": null, "below_conduction_band_eV": null}]}, "structure": {"cell": {"a": 3.943, "c": 5.578}, "sites": [["Al", "2g", 0, 0.5, 0.2581], ["As", "1a", 0, 0, 0], ["P", "1c", 0.5, 0.5, 0.5]], "relaxed_in": "r²SCAN", "starting_structure": "a calculated one, made by putting other elements into a structure from the Materials Project or the Crystallography Open Database and relaxing it with the learned potential PET-OMat"}, "ground_state": {"method": "r²SCAN", "program": "our DFT code", "energy_above_hull_meV_per_atom": 7, "magnetic_order": "none"}, "notes_on_the_results": {"notes": ["VASP then ran HSE06 on four of the defect's structures and on the perfect cell, with the atoms held. Those are the states that were stable in r²SCAN or might become so, and the hybrid hasn't tested any other charge. The valence-band top is the perfect cell's highest level, moved by r²SCAN's step from its k-point to the true top, and the gap of 1.9 eV is HSE06's by our DFT code.", "As the Fermi level rises through the gap, the defect's charge seems to go from +1 to 0, then −1. (+1/0) isn't settled: at a charge of 0, the study in r²SCAN, with self-interaction taken out, traps its electron, and the hybrid binds it less than that study does, and by under 0.6 eV if at all, on a structure from that study. Whatever that state's energy, the charges +1 and −1 cross 1.62 eV above the valence-band top and 0.30 eV below the conduction-band bottom, so the donor level is at least that deep. (0/−1) isn't settled: at a charge of 0, the study in r²SCAN, with self-interaction taken out, traps its electron, and the hybrid binds it less than that study does, and by under 0.6 eV if at all, on a structure from that study. The charge of −1 may not be stable at all, since the state at a charge of 0 may lie lower.", "Counting from the valence-band top, the study from r²SCAN's energies, in the same gap, has (+1/0) at 1.46 eV; (0/−1) unsettled at 1.76 eV. That study's energy at a charge of 0 isn't plain r²SCAN's, whose self-interaction tends to spread a carrier. The trapped electron's energy is taken from its orbital, as calculated in the same structure without that carrier. Not all of that study's levels are settled.", "At a charge of +1, it has 3 Al at 1.93 Å, where P had 4 Al at 2.39 Å (of which 1 Al is now 3.57 Å away), and lies 0.5 Å off the site. At a charge of −1, it has 3 Al at 1.84 to 1.98 Å, where P had 4 Al at 2.39 Å (of which 1 Al is now 3.11 Å away), and lies 0.8 Å off the site, and one Al atom has moved 0.8 Å towards the defect's site.", "With self-interaction taken out, the study in r²SCAN traps an electron 0.46 eV from the conduction-band bottom, at a charge of 0. Methods can differ by half an eV or more on such a carrier, even on one structure.", "These further numbers aren't settled. A state at a charge of 0 isn't counted, since a carrier is bound less than in r²SCAN with its self-interaction taken out. If it is counted, then by HSE06's own states, at +1, 0 and −1, (+1/0) lies 0.30 eV below the conduction-band bottom, and (0/−1) lies 0.30 eV below the conduction-band bottom.", "Another form of this crystal is 3 meV per atom lower, so this one may be unstable to a distortion that this supercell can't hold."], "on_the_method": {"known_error": "Twenty donors' levels were 0.13 eV from measured ones on average, but the eight deeper than 0.1 eV were 0.3 off and the worst 1.2."}}, "run_times": {"this_property": ["Our DFT code, r²SCAN single point (4 atoms, 96 k-points): 5 s on 4 vCPUs (AMD EPYC).", "Our DFT code, HSE06 single point (4 atoms, 108 k-points): 10 s on 16 vCPUs (AMD EPYC).", "Our DFT code, r²SCAN single point with band energies (4 atoms, 216 k-points, bands at 4 k-points): 6 s on 4 vCPUs (AMD EPYC).", "Our DFT code, r²SCAN DFPT Γ-point phonons, permittivity and Born charges with their ground state (4 atoms, 245 k-points, 700-point k-mesh for the density and further k-points of its own for the field's response): 57 s on 4 vCPUs (AMD EPYC).", "pydefect, finite-size charge corrections, 15 runs: 2 to 4 s each on 4 vCPUs (AMD EPYC), summing to 34 s.", "Its runs, timed or not, include those on the perfect crystal, and the semilocal search for the defect's structures."]}}